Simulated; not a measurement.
{"formula": "Bi2In2Te5", "space_group": "P-3m1", "property": "surface energy and work function", "of": {"face": "(0 0 0 1)", "termination": "Te, with In at 1.42 Å beneath it as cut"}, "method": {"name": "r²SCAN+rVV10 on a slab", "program": "dft", "known_error": "In our r²SCAN tests, work functions were 0.2 eV too low on average and up to 0.7 (37 faces of 16 crystals), and five elements' mean surface energies within 21% of measurement; compounds' are untested."}, "notes": ["The surface stress is rough: in our test on one face of a metal, it went from 0.8 to 1.9 N/m with the mesh and the thickness.", "Layers, chains or molecules can stay where the learned potential left them, with forces under the limit, so the outer atoms' moves are unsure.", "The cut breaks no bond between nearest neighbours.", "The slab is bare and stoichiometric. A learned potential (PET-OMat) chose its cut and starting positions, from which r²SCAN+rVV10 relaxed it. A reconstruction may have been missed, and no other thickness was tried.", "The values leave out spin–orbit coupling."], "structure": {"cell": {"a": 4.334, "c": 17.967}, "sites": [["Bi", "2d", "1/3", "2/3", 0.1151], ["In", "2c", 0, 0, 0.3381], ["Te", "1a", 0, 0, 0], ["Te", "2d", "1/3", "2/3", 0.4174], ["Te", "2d", "1/3", "2/3", 0.7823]], "relaxed_in": "r²SCAN+rVV10", "starting_structure": "a calculated one from the Alexandria database", "slab": {"atoms": 9, "thickness_A": 18.0, "surface_cell": {"a": 4.33, "b": 4.33, "gamma": 120.0}}}, "values": {"surface_energy_J_per_m2": 0.17, "cleavage_energy_meV_per_A2": 20.9, "work_function_eV": 5.02, "tensile_surface_stress_averaged_over_directions_N_per_m": 0.2, "outer_atoms_move_out_from_slab_middle_A": {"Te": -0.04}}, "ground_state": {"method": "r²SCAN+rVV10", "program": "dft", "energy_above_hull_meV_per_atom": 74, "magnetic_order": "none"}, "run_times": {"this_property": ["The learned potential PET-OMat, first guess at the structure, which DFT may not use (9 atoms): 9 s on 4 vCPUs (AMD EPYC).", "The learned potential PET-OMat, screening and relaxations of candidate slabs, 3 runs (at most 112 atoms): from 78 s (1 face) to 4.4 min (14 faces) on 16 vCPUs, summing to 7.5 min.", "r²SCAN+rVV10 relaxation in a fixed cell, 5 runs (cell with vacuum): from 20 s (9 atoms, 81 k-points, 6 steps) to 5.3 min (54 atoms, 15 k-points, 8 steps) on 16 vCPUs (Intel Xeon), summing to 14 min.", "r²SCAN+rVV10 single point (9 atoms, 169 k-points, cell with vacuum): 23 s on 4 vCPUs (Intel Xeon).", "r²SCAN+rVV10 single point, 9 runs: from 6 s (9 atoms, 676 k-points) to 2.7 min (18 atoms, 504 k-points) on 16 vCPUs, summing to 12 min.", "Together these used 9.0 vCPU-hours.", "These runs were for 5 cuts of its faces together."]}}